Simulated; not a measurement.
{"formula": "CuN3", "space_group": "I4_1/amd", "property": "the electronic and static permittivities, Born charges and optical vibrations at Γ", "method": {"name": "the dielectric response, starting from the crystal as relaxed in revPBE", "program": "our DFT code", "run_in": "revPBE", "as_run": ["Our DFT code calculated the response to a field and the vibrations at Γ by perturbation theory in revPBE, for the relaxed crystal."], "by_quantity": ["birefringence: revPBE, of the electrons alone, at long wavelengths; in size", "refractive index: revPBE, of the electrons alone, at long wavelengths"], "in_general": "Perturbation theory gives the electronic permittivity and, except in most magnets, the Born charges. Where it can't take the ground state's functional, another stands in. Harmonic vibrations give the ions' part. Against measurements, r²SCAN's electronic permittivity was typically 5% off (HSE06's 2%), at worst 31% high or 66% low, and the top frequency 3%. Across 120 crystals, r²SCAN's static permittivity was typically 4% off below 20, and 21% above. Our DFT code gives the electrons' response and force constants. A repeat uses VASP. Our own scripts take slopes where runs give only forces or Berry phases, impose symmetry and sum rules, find the modes, and apply Gonze and Lee's formulas."}, "notes": ["Our DFT code calculated the response to a field and the vibrations at Γ by perturbation theory in revPBE, for the relaxed crystal."], "caution": "Some of these results are doubtful; see the notes after them.", "structure": {"origin_choice": 2, "cell": {"a": 13.451, "c": 5.818}, "sites": [["Cu", "8c", 0, 0, 0], ["N", "8d", 0, 0, 0.5], ["N", "16h", 0, 0.0256, 0.6936]], "relaxed_in": "revPBE", "starting_structure": "a measured one from the Crystallography Open Database"}, "values": {"electronic_permittivity": 2.42, "static_permittivity": null, "refractive_index": 1.554, "birefringence": 0.786, "lowest_optical_vibration_at_Γ_in_cm⁻¹": -15, "highest_vibration_at_Γ_without_the_longitudinal_shift_in_cm⁻¹": 2194, "highest_vibration_at_Γ_with_the_longitudinal_shift_in_cm⁻¹": 2262}, "notes_on_the_results": {"notes": ["Electronic permittivity ε∞, with the ions held: 1.56 in the plane of a and b and 4.13 along c, with a mean of 2.42. Well below the gap and above the vibrations, the mean gives a refractive index of 1.554, and the birefringence is 0.786, with the higher index for a field along c.", "Born charges in e, as means over directions: Cu +0.49 (principal values +0.21, +0.38 and +0.88), N1 +1.81 (principal values −0.02, +0.04 and +5.40), N2 −1.15 (principal values −3.10, −0.22 and −0.13).", "The static permittivity is too unsure to count as a result. A polar vibration, at 3 cm⁻¹, is too near zero to tell whether the crystal would distort, since for such a vibration a real frequency under 25 cm⁻¹ can't be told from an imaginary one. As calculated, the static permittivity would be 1.75 in the plane of a and b and 5.28 along c, with a mean of 2.93.", "Optical vibrations at Γ, without the longitudinal shift, run from 15i to 2194 cm⁻¹, and number 45. Other imaginary ones lie at 2i cm⁻¹. The lowest one's kinetic energy is 100% N, and the highest one's 100% N. With the field that a long polar wave brings, the highest frequency in any direction is 2262 cm⁻¹.", "By site, the lowest vibration's kinetic energy is 100% N2."], "on_the_method": {"caveats": ["Other imaginary ones lie at 2i cm⁻¹.", "The static permittivity is too unsure to count as a result. A polar vibration, at 3 cm⁻¹, is too near zero to tell whether the crystal would distort, since for such a vibration a real frequency under 25 cm⁻¹ can't be told from an imaginary one."]}}, "run_times": {"this_calculation": ["Our DFT code, revPBE DFPT Γ-point phonons, permittivity and Born charges with their ground state (16 atoms, 45 k-points, 96-point k-mesh for the field's response in a reduced basis): 4.7 min on 16 vCPUs (AMD EPYC)."]}}